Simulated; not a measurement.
{"formula": "TiPdCuZn", "space_group": "F-43m", "property": "relaxed structure and formation energy", "method": {"name": "r²SCAN", "program": "dft", "known_error": "On alloys and other crystals with few anions or none in our tests, it missed measured formation enthalpies by 0.05 eV per atom and volumes by 1.5% on average. Its competing phases and elements may have used any of our builds. Put on one zero, their energies agreed within 0.13 meV per atom in nine of ten, but about one magnetic run in fifty ended in another state."}, "notes": ["A learned potential took the relaxation's first steps, and DFT finished it. No distortion of lower symmetry was looked for, except any that an order of spins or orbitals brings, so the crystal may be unstable against one.", "The hull is built from a list of measured and predicted phases of these elements, in the same method. Most of those were relaxed by a learned potential and then loosely by DFT, which in a few left the potential's cell as it was.", "In our tests the cohesive energies of 22 transition metals missed by 0.4 eV per atom on average, and a compound carries its elements' errors in proportion.", "The states at the Fermi level are averaged over about 0.1 eV.", "Our list of phases has no other structure of this formula, so none was compared."], "structure": {"cell": {"a": 6.075}, "sites": [["Ti", "4a", 0, 0, 0], ["Pd", "4c", 0.25, 0.25, 0.25], ["Cu", "4d", 0.75, 0.75, 0.75], ["Zn", "4b", 0.5, 0.5, 0.5]], "relaxed_in": "r²SCAN", "before_relaxation": {"source": "a calculated one from the Open Quantum Materials Database", "space_group": "F-43m", "cell": {"a": 6.119}, "sites": [["Ti", "4a", 0, 0, 0], ["Pd", "4c", 0.25, 0.25, 0.25], ["Cu", "4d", 0.75, 0.75, 0.75], ["Zn", "4b", 0.5, 0.5, 0.5]]}}, "values": {"formation_energy_eV_per_atom": -0.369, "energy_above_hull_meV_per_atom": 43, "cohesive_energy_eV_per_atom": 3.91, "band_gap_eV": 0.0, "states_at_fermi_level_per_eV_per_atom": 0.78, "unenhanced_sommerfeld_coefficient_mJ_per_K2_per_mol_of_atoms": 1.85, "density_g_per_cm3": 8.39, "volume_Å3_per_atom": 14.01, "magnetic_order": "none", "dimensions_of_bonding": 3, "is_polar": false, "nearest_neighbours_Å": {"Pd–Zn": 2.63, "Ti–Cu": 2.63, "Ti–Pd": 2.63}, "neighbours": {"Ti": "4 Pd at 2.63 Å, 4 Cu at 2.63 Å and 6 Zn at 3.04 Å", "Pd": "4 Ti at 2.63 Å, 4 Zn at 2.63 Å and 6 Cu at 3.04 Å", "Cu": "4 Ti at 2.63 Å, 4 Zn at 2.63 Å and 6 Pd at 3.04 Å", "Zn": "4 Pd at 2.63 Å, 4 Cu at 2.63 Å and 6 Ti at 3.04 Å"}, "lowest_mixture_of_other_formulas": [{"formula": "TiCu2Zn", "space_group": "Fm-3m", "share_of_atoms": 0.5, "formation_energy_eV_per_atom": -0.19, "structure_is_from": "the Materials Project"}, {"formula": "TiPd2Zn", "space_group": "I4/mmm", "share_of_atoms": 0.5, "formation_energy_eV_per_atom": -0.634, "structure_is_from": "Alexandria"}], "energy_above_that_mixture_meV_per_atom": 43}, "notes_on_the_results": {"notes": ["The formation energy is relative to ω-Ti (lower in r²SCAN than its usual form), fcc Pd (ferromagnetic in r²SCAN, unlike the real metal; the moments lower that metal by about 10 meV per Pd atom), fcc Cu and hcp Zn.", "No lower state came from starting with parallel or opposed spins."]}, "run_times": {"relaxation_and_ground_state": ["The learned potential PET-MAD, first guess at the structure, which DFT may not use (4 atoms): 12 s on 4 vCPUs (AMD EPYC).", "r²SCAN single point, 11 runs: from 5 s (4 atoms, 8×8×8 k-mesh, light settings) to 25 s (8 atoms, 256 k-points, spin-polarised, light settings) on 4 vCPUs, summing to 2.3 min.", "r²SCAN relaxation, 2 runs (4 atoms): 9 s (9×9×9 k-mesh, 2 steps) and 25 s (16×16×16 k-mesh, 4 steps) on 4 vCPUs.", "r²SCAN single point with band energies (4 atoms, 9×9×9 k-mesh, bands at 132 k-points): 10 s on 4 vCPUs (AMD EPYC).", "Together these used 13 vCPU-minutes."]}}